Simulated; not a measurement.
{"material": "amorphous SiO₂/largely crystalline HfO₂ with an oxide layer of 75% Tb and 25% Pr", "family": "dipole layers between amorphous silica and largely crystalline hafnia", "design": {"dopant": "Pr", "codopant": "Tb", "share": 75}, "added_cations_1e14_per_cm2": {"Pr": 1.81, "Tb": 5.44}, "method": "Learned potentials made this structure. NEP89 quenched the two films, and PET-MAD relaxed them, and then, with every mass set to 25 u, melted the middle of the stack at 5000 K, held it at 3200 K for 4.5 ps, cooled it to 1400 K in 9 ps and then to 100 K, and relaxed it. r²SCAN in our DFT code at 500 eV (PAW, Γ point, dipole correction) then relaxed it for up to 12 steps, towards 0.12 eV/Å. Atoms tagged 0 stayed where the potentials put them, and those tagged 2 moved as one body. The undoped stacks' and crystalline oxides' values were calculated beforehand in our DFT code, with the same PAW files. A threshold shift is the vacuum step of a blank, which is the same stack with a layer of HfO₂, less this stack's. The learned potential is poor for open 4f shells, so it melted La in place of Pr, and only the DFT relaxation tells the two apart. There Pr is trivalent, with its 4f electrons held in the core, so their levels are left out of the gap. The learned potential is poor for open 4f shells, so it melted Y in place of Tb, and only the DFT relaxation tells the two apart. There Tb is trivalent, with its 4f electrons held in the core, so their levels are left out of the gap.", "check_against_measurements": "This method missed its check: for six elements, differences between mean shifts were 0.32 V off, where 0.25 was allowed and predicting no change gives 0.44. That supports a large change's direction, and not its size. The other quantities are unchecked. No measured shift was compared for Pr. No measured shift was compared for Tb.", "limits": "There is no silicon channel, gate metal or fixed charge, and the layer was put at the interface by hand. The potentials have no explicit long-range electrostatics. PET-MAD's energies favour large dipoles more than r²SCAN's do, so it probably exaggerates differences between layers. The slab's free faces can set its gap. The melt's height is fixed by an assumed volume for each oxide, which the added thickness mostly repeats.", "note": "This is one small glass. Its step scatters from glass to glass by 0.6 to 1.2 V, depending on the layer, so only the mean of many is a prediction. A state's shares are as our DFT code divides it among the atoms, and another division would give other shares.", "caution": "Some of these results are doubtful; see the notes after them.", "zero_of_the_shifts": "The blank only adds HfO₂ to HfO₂, which should shift nothing, yet its vacuum step lies 0.26 ± 0.05 V from that of the stack with no layer, for an unknown cause. So the zero of these shifts is unsure by about that much, and those from the blank were mostly more negative than the measured ones.", "threshold_shift_of_all_cells_V": {"mean": -0.464, "standard_error": 0.074, "cells": 128, "mean_from_the_stack_with_no_layer": -0.199}, "r2SCAN": {"vacuum_step_hafnia_less_silica_eV": -1.305, "slab_gap_eV": 3.957, "highest_filled_state_shares": {"Si": 0.0, "O": 0.93, "Hf": 0.06, "Pr": 0.0, "Tb": 0.01}, "lowest_empty_state_shares": {"Si": 0.0, "O": 0.42, "Hf": 0.45, "Pr": 0.0, "Tb": 0.12}, "threshold_shift_V": -1.0, "largest_force_left_eV_per_angstrom": 0.732, "dopants": {"Pr": {"effective_coordination_number": 5.6, "oxygen_bond_angstrom": 2.427, "share_of_its_oxygens_on_Si": 0.85, "share_of_its_oxygens_on_Hf": 0.31}, "Tb": {"effective_coordination_number": 5.73, "oxygen_bond_angstrom": 2.324, "share_of_its_oxygens_on_Si": 0.24, "share_of_its_oxygens_on_Hf": 0.79}}, "Si_O_Si_bridges": 43, "oxygens_on_one_Si": 11, "O_O_bonds": 0}, "structure_from_the_learned_potentials": {"cell_angstrom": [10.5, 10.5, 29.0], "elements": "Si O Si Si Si O O Si O O Si O O O O O Si O Si O O O O Si O Si Si O O O O Si O O O Si Si Si O O O Si Si Si Si O Si O O O O O O Si O O Si O O O O O O O O O Si O O Si O O Hf Hf O O O O Hf O Hf O O O O O O O Hf O O O O Hf Hf O O O Hf Hf O O Hf Hf O O O Hf O O O O O O O Hf Hf O Hf O O O O O O O O Hf O Hf O Hf Hf O O Hf O Hf O Hf O Hf Hf O O O Pr O O O Tb O Tb O O O Tb Tb O O O Pr Tb Tb", "tags": "00010100000110000111010101100011010000111011011010101100001101001110101121222121112211121121222212212221221122112221221111221112121121122122111111111111111111111111", "positions_angstrom": [[4.517, 4.554, 6.049], [3.075, 4.313, 6.742], [4.161, 9.939, 6.066], [8.094, 0.504, 11.785], [8.043, 7.101, 6.132], [4.302, 0.724, 10.086], [4.951, 3.144, 5.393], [3.866, 0.668, 8.547], [1.1, 3.578, 8.409], [8.564, 9.489, 8.498], [5.426, 1.963, 6.41], [1.054, 7.554, 12.013], [0.856, 3.985, 15.186], [9.339, 2.092, 8.137], [1.422, 2.11, 6.302], [8.844, 5.83, 5.535], [1.598, 0.598, 6.882], [6.93, 6.637, 13.707], [5.188, 0.867, 11.432], [8.522, 8.024, 10.782], [9.036, 8.365, 6.194], [5.135, 7.351, 11.713], [6.899, 2.22, 6.975], [9.424, 3.344, 11.902], [2.257, 0.732, 8.361], [4.229, 6.74, 10.486], [9.323, 9.092, 9.895], [7.51, 6.721, 7.629], [4.508, 1.939, 7.764], [8.569, 0.456, 6.24], [8.342, 10.304, 13.208], [1.609, 8.478, 10.751], [5.689, 4.797, 7.156], [9.858, 3.542, 10.364], [2.621, 10.382, 5.847], [6.006, 6.187, 7.928], [9.541, 4.578, 6.251], [8.461, 1.982, 6.756], [3.014, 7.79, 10.141], [0.359, 8.545, 9.663], [1.74, 9.974, 11.321], [9.264, 9.726, 7.03], [3.306, 5.194, 12.676], [1.634, 7.675, 13.806], [1.624, 3.633, 6.856], [4.845, 5.312, 13.341], [4.083, 9.55, 13.806], [5.227, 0.574, 5.595], [5.376, 6.245, 9.436], [0.638, 4.596, 5.992], [3.504, 5.389, 11.086], [5.017, 7.252, 7.207], [4.285, 0.06, 15.038], [5.436, 6.908, 13.234], [9.304, 4.631, 7.884], [4.519, 5.859, 5.058], [5.155, 7.275, 5.581], [0.322, 10.137, 7.075], [2.501, 9.135, 13.744], [6.69, 0.302, 11.055], [6.736, 7.377, 5.197], [0.067, 8.351, 13.984], [4.384, 8.617, 5.16], [4.37, 9.854, 7.706], [8.663, 4.615, 12.496], [8.301, 2.148, 12.018], [1.39, 3.155, 13.94], [8.979, 3.137, 5.734], [2.571, 3.842, 13.068], [10.008, 3.449, 8.769], [5.332, 2.322, 12.076], [4.607, 10.232, 12.465], [3.693, 2.869, 22.422], [2.261, 1.54, 19.673], [8.936, 1.458, 21.936], [3.695, 1.497, 23.896], [1.945, 3.987, 22.12], [6.589, 2.132, 14.849], [0.194, 2.872, 22.417], [7.739, 5.282, 19.821], [4.785, 10.149, 18.439], [9.368, 9.74, 17.84], [5.441, 1.458, 21.936], [3.69, 6.757, 23.867], [7.984, 6.97, 17.935], [3.138, 10.262, 19.908], [7.546, 8.171, 20.235], [1.948, 9.244, 22.108], [5.38, 3.25, 19.456], [1.722, 1.721, 17.59], [7.193, 4.318, 23.94], [1.051, 7.913, 17.816], [3.69, 4.315, 23.942], [0.196, 8.127, 22.388], [5.441, 5.465, 23.506], [8.942, 3.984, 22.125], [7.458, 4.613, 15.3], [3.699, 9.553, 23.926], [8.946, 0.202, 23.514], [7.424, 6.578, 16.004], [5.441, 3.985, 22.13], [0.195, 4.317, 23.935], [7.196, 8.124, 22.392], [0.329, 4.979, 16.879], [0.192, 6.757, 23.86], [5.439, 6.712, 21.914], [5.153, 8.343, 19.093], [7.625, 2.972, 16.369], [5.45, 9.242, 22.111], [1.945, 6.717, 21.91], [2.176, 5.22, 17.65], [1.735, 7.301, 15.434], [7.19, 1.499, 23.897], [0.197, 9.555, 23.926], [0.195, 1.498, 23.887], [9.03, 6.785, 19.684], [3.697, 8.124, 22.39], [7.19, 6.757, 23.868], [10.127, 1.019, 17.452], [4.776, 5.181, 19.33], [0.34, 2.971, 20.274], [8.804, 1.616, 18.874], [8.937, 6.713, 21.91], [7.2, 9.554, 23.931], [1.943, 1.69, 14.362], [3.38, 3.184, 20.329], [7.148, 2.849, 20.356], [1.945, 5.465, 23.498], [9.478, 3.54, 17.432], [7.19, 2.871, 22.423], [0.6, 0.272, 19.469], [2.533, 0.611, 16.09], [8.943, 5.465, 23.501], [4.314, 1.648, 18.671], [10.458, 8.233, 20.315], [5.448, 0.203, 23.515], [1.949, 1.461, 21.934], [9.004, 3.535, 19.554], [8.945, 9.242, 22.109], [1.948, 0.203, 23.512], [0.755, 10.376, 15.892], [1.648, 8.881, 19.393], [6.11, 6.672, 18.985], [2.849, 7.307, 19.56], [9.353, 0.001, 10.837], [8.799, 1.288, 15.975], [9.0, 7.096, 12.698], [6.307, 10.497, 17.304], [5.595, 6.622, 16.956], [2.664, 6.449, 13.393], [7.089, 10.438, 15.33], [0.193, 2.8, 12.815], [10.179, 8.377, 16.227], [3.205, 9.573, 17.307], [9.576, 6.218, 15.998], [10.388, 5.36, 19.096], [3.139, 7.138, 17.144], [6.586, 3.602, 13.313], [7.988, 8.39, 15.41], [6.416, 3.398, 17.794], [4.878, 8.141, 14.157], [0.494, 0.085, 13.045], [8.89, 10.202, 19.954], [2.288, 5.242, 19.893]]}, "structure_after_r2SCAN": {"cell_angstrom": [10.5, 10.5, 29.0], "elements": "Si O Si Si Si O O Si O O Si O O O O O Si O Si O O O O Si O Si Si O O O O Si O O O Si Si Si O O O Si Si Si Si O Si O O O O O O Si O O Si O O O O O O O O O Si O O Si O O Hf Hf O O O O Hf O Hf O O O O O O O Hf O O O O Hf Hf O O O Hf Hf O O Hf Hf O O O Hf O O O O O O O Hf Hf O Hf O O O O O O O O Hf O Hf O Hf Hf O O Hf O Hf O Hf O Hf Hf O O O Pr O O O Tb O Tb O O O Tb Tb O O O Pr Tb Tb", "tags": "00010100000110000111010101100011010000111011011010101100001101001110101121222121112211121121222212212221221122112221221111221112121121122122111111111111111111111111", "positions_angstrom": [[4.517, 4.554, 6.049], [3.075, 4.313, 6.742], [4.161, 9.939, 6.066], [8.117, 0.404, 11.734], [8.043, 7.101, 6.132], [4.276, 0.652, 10.078], [4.951, 3.144, 5.393], [3.866, 0.668, 8.547], [1.1, 3.578, 8.409], [8.564, 9.489, 8.498], [5.426, 1.963, 6.41], [1.056, 7.211, 11.941], [0.735, 3.686, 15.19], [9.339, 2.092, 8.137], [1.422, 2.11, 6.302], [8.844, 5.83, 5.535], [1.598, 0.598, 6.882], [6.875, 6.348, 13.637], [5.2, 0.745, 11.396], [8.486, 8.016, 10.78], [9.036, 8.365, 6.194], [5.171, 7.177, 11.699], [6.899, 2.22, 6.975], [9.444, 3.232, 11.886], [2.257, 0.732, 8.361], [4.228, 6.614, 10.476], [9.329, 9.036, 9.883], [7.51, 6.721, 7.629], [4.508, 1.939, 7.764], [8.569, 0.456, 6.24], [8.367, 10.159, 13.135], [1.567, 8.271, 10.734], [5.689, 4.797, 7.156], [9.88, 3.491, 10.36], [2.621, 10.382, 5.847], [6.006, 6.187, 7.928], [9.541, 4.578, 6.251], [8.461, 1.982, 6.756], [2.999, 7.639, 10.13], [0.331, 8.397, 9.638], [1.665, 9.721, 11.392], [9.264, 9.726, 7.03], [3.33, 5.073, 12.602], [1.671, 7.514, 13.59], [1.624, 3.633, 6.856], [4.837, 5.083, 13.315], [4.088, 9.458, 13.746], [5.227, 0.574, 5.595], [5.39, 6.181, 9.422], [0.638, 4.596, 5.992], [3.536, 5.212, 11.01], [5.017, 7.252, 7.207], [4.287, 0.05, 14.897], [5.368, 6.733, 13.237], [9.304, 4.631, 7.884], [4.519, 5.859, 5.058], [5.155, 7.275, 5.581], [0.322, 10.137, 7.075], [2.53, 8.978, 13.697], [6.711, 0.209, 11.0], [6.736, 7.377, 5.197], [0.105, 8.238, 13.838], [4.384, 8.617, 5.16], [4.37, 9.854, 7.706], [8.73, 4.525, 12.493], [8.286, 2.063, 11.955], [1.351, 2.981, 13.912], [8.979, 3.137, 5.734], [2.402, 3.875, 13.069], [10.008, 3.449, 8.769], [5.305, 2.207, 12.009], [4.656, 10.061, 12.383], [3.26, 2.14, 22.248], [1.748, 1.092, 19.534], [8.504, 0.73, 21.763], [3.262, 0.768, 23.722], [1.513, 3.258, 21.946], [6.609, 1.801, 14.599], [-0.238, 2.144, 22.244], [7.453, 4.588, 19.495], [4.555, 9.684, 18.153], [9.235, 9.205, 17.59], [5.009, 0.73, 21.762], [3.258, 6.028, 23.693], [7.802, 6.53, 17.832], [2.888, 9.899, 19.585], [7.056, 7.416, 20.045], [1.516, 8.515, 21.934], [5.029, 2.705, 19.079], [1.308, 1.537, 17.577], [6.761, 3.589, 23.767], [1.28, 7.619, 17.803], [3.257, 3.586, 23.768], [-0.236, 7.398, 22.214], [5.009, 4.736, 23.332], [8.509, 3.255, 21.952], [7.544, 4.254, 15.205], [3.267, 8.824, 23.752], [8.514, -0.526, 23.34], [7.47, 6.194, 15.858], [5.009, 3.256, 21.956], [-0.237, 3.588, 23.761], [6.764, 7.395, 22.218], [0.196, 4.466, 16.973], [-0.24, 6.028, 23.686], [5.006, 5.983, 21.74], [4.657, 7.721, 18.435], [7.537, 2.555, 16.171], [5.018, 8.513, 21.937], [1.513, 5.988, 21.736], [2.04, 4.984, 17.571], [1.68, 6.96, 15.163], [6.758, 0.77, 23.724], [-0.235, 8.826, 23.752], [-0.237, 0.769, 23.713], [8.766, 6.073, 19.567], [3.265, 7.396, 22.216], [6.758, 6.028, 23.695], [9.93, 0.548, 17.315], [4.533, 4.664, 19.055], [-0.065, 2.243, 20.125], [8.459, 0.971, 18.696], [8.505, 5.985, 21.737], [6.768, 8.825, 23.758], [1.987, 1.552, 14.325], [3.102, 2.558, 20.099], [6.665, 2.172, 20.13], [1.512, 4.736, 23.325], [9.269, 2.994, 17.399], [6.758, 2.142, 22.249], [0.276, -0.331, 19.374], [2.592, 0.559, 16.14], [8.51, 4.736, 23.327], [3.919, 1.195, 17.957], [10.112, 7.621, 20.114], [5.016, -0.526, 23.341], [1.517, 0.732, 21.761], [8.591, 2.817, 19.429], [8.513, 8.513, 21.935], [1.516, -0.526, 23.338], [0.818, 10.171, 15.851], [1.478, 8.414, 19.52], [5.893, 6.204, 18.692], [2.828, 7.055, 20.134], [9.401, -0.043, 10.798], [8.669, 0.836, 15.816], [8.943, 7.016, 12.68], [6.25, 9.965, 17.258], [5.583, 6.071, 16.643], [2.988, 6.517, 13.211], [6.981, 10.0, 15.178], [0.173, 2.583, 12.791], [10.322, 8.006, 16.098], [3.226, 9.244, 16.8], [9.613, 5.847, 16.145], [10.255, 4.81, 19.078], [3.148, 6.837, 16.787], [6.596, 3.471, 13.203], [8.126, 7.977, 15.176], [6.189, 2.85, 17.521], [4.99, 8.083, 14.146], [0.481, -0.028, 13.146], [8.525, 9.486, 19.653], [2.328, 4.845, 19.776]]}, "notes_on_the_results": {"known_limit": "Where our DFT code holds a lanthanide's 4f shell in the core, it uses pslibrary's PAW files with an added f projector. That projector was set by agreement with VASP, so a repeat in VASP isn't wholly independent. "}, "run_times": ["melt and quench of 2 cells with the learned potential PET-MAD, 64 runs (164 atoms): 2,642 to 5,636 s each on 4 vCPUs (AMD EPYC, Intel Xeon).", "r²SCAN relaxation in our DFT code, 128 runs (164 atoms): 145 to 1,518 s each on 16 vCPUs (AMD EPYC, Intel Xeon).", "HSE06 single point in our DFT code, 4 runs (164 atoms): 459 to 726 s each on 16 vCPUs (AMD EPYC)."]}